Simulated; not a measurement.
{"formula": "SrY2TiN4", "space_group": "Cmcm", "property": "phonon spectrum", "method": {"name": "harmonic phonons by finite displacements in r²SCAN", "program": "Our DFT code for the forces and phonopy 4.13 for the interpolation, with our own scripts for the force constants and sums", "known_error": "In our tests of r²SCAN, 11 of 136 crystals with a measured structure had an imaginary mode, and in 7 crystals whose lowest mode was at 20i to 73i cm⁻¹, VASP's lay within 9 cm⁻¹ of it."}, "notes": ["The force constants are from frozen waves at 6 distinct wavevectors, on a superlattice that is at least 6 Å across.", "The LO–TO splitting is from Born charges and ε∞ found by perturbation theory in our DFT code with r²SCAN.", "The optical frequencies at Γ are without the shift of the longitudinal modes.", "The zone's boundary is listed only where a wave doubles the cell.", "The dispersion's lines are in the reciprocal axes of the conventional cell, and run from Γ up to the wave that doubles the primitive cell. A point with * is interpolated, which is least sure for the lowest branches, and can make a real mode imaginary. At ζ = 0 the longitudinal modes have their shift for that direction. On a superlattice under 10 Å across, a low mode with * can be off by half or more, as one was in our test of HfVGe. A mode with * that lies below the lowest calculated one may be the interpolation's own error.", "A negative frequency is an imaginary one.", "Wavevectors q are in the reciprocal axes of the conventional cell. After ≡ comes the shortest equivalent one.", "The remaining notes are on the crystal's structure and ground state.", "The gap in r²SCAN is typically 20 to 30% too narrow, by our tests."], "caution": "Some of these results are doubtful; see the notes after them.", "values": {"has_imaginary_modes": true, "most_imaginary_frequency_cm-1": -11, "most_imaginary_at": "q = (1/2, 1/2, 0)", "highest_frequency_cm-1": 845, "optical_frequencies_at_gamma_cm-1": [35, 83, 85, 88, 93, 97, 107, 112, 129, 150, 153, 178, 180, 183, 194, 196, 214, 237, 238, 269, 278, 281, 285, 288, 306, 314, 315, 322, 335, 390, 391, 410, 424, 427, 437, 508, 532, 536, 538, 538, 540, 678, 795, 804, 812], "highest_longitudinal_frequency_at_gamma_cm-1": 845, "frequencies_at_zone_boundary_cm-1": {"q = (1/2, 1/2, 0)": [-11, 72, 114, 118, 139, 143, 149, 152, 155, 167, 174, 178, 186, 195, 207, 207, 222, 225, 226, 248, 260, 269, 269, 270, 291, 295, 329, 329, 349, 369, 381, 387, 394, 406, 417, 432, 439, 446, 467, 486, 526, 531, 597, 604, 699, 705, 781, 781], "q = (0, 0, 1/2)": [37, 37, 57, 57, 82, 82, 96, 96, 98, 98, 114, 114, 143, 143, 184, 184, 195, 195, 201, 201, 242, 242, 253, 253, 292, 292, 305, 305, 330, 330, 361, 361, 390, 390, 405, 405, 444, 444, 523, 523, 535, 535, 538, 538, 800, 800, 811, 811], "q = (1/2, 1/2, 1/2)": [49, 49, 116, 116, 138, 138, 154, 154, 158, 158, 172, 172, 199, 199, 205, 205, 218, 218, 245, 245, 262, 262, 271, 271, 288, 288, 337, 337, 354, 354, 385, 385, 400, 400, 424, 424, 442, 442, 477, 477, 529, 529, 601, 601, 702, 702, 781, 781], "q = (1, 0, 0) ≡ (0, 1, 0)": [51, 56, 74, 82, 104, 104, 106, 110, 115, 131, 133, 141, 144, 167, 173, 181, 199, 199, 208, 222, 232, 234, 267, 270, 275, 280, 294, 295, 300, 320, 321, 322, 375, 394, 394, 404, 409, 491, 498, 539, 540, 551, 576, 597, 684, 769, 797, 835], "q = (1, 0, 1/2) ≡ (0, 1, 1/2)": [66, 66, 80, 80, 101, 101, 101, 101, 133, 133, 143, 143, 147, 147, 177, 177, 199, 199, 206, 206, 232, 232, 269, 269, 282, 282, 298, 298, 310, 310, 321, 321, 383, 383, 394, 394, 456, 456, 522, 522, 540, 540, 576, 576, 744, 744, 814, 814]}, "dispersion_cm-1": {"(ζ, 0, 0)": {"ζ = 0": [0, 0, 0, 35, 83, 85, 88, 93, 100, 107, 112, 129, 150, 153, 178, 180, 183, 196, 214, 224, 237, 238, 269, 278, 281, 285, 288, 306, 314, 322, 335, 341, 391, 410, 424, 427, 437, 445, 508, 532, 536, 539, 540, 678, 691, 795, 804, 812], "ζ = 1/2*": [-12, 71, 114, 119, 136, 141, 151, 152, 160, 165, 169, 175, 188, 200, 207, 210, 221, 221, 228, 250, 259, 260, 271, 280, 286, 297, 328, 331, 348, 368, 379, 389, 398, 406, 412, 434, 437, 448, 467, 486, 526, 528, 592, 610, 693, 710, 776, 786], "ζ = 1": [51, 56, 74, 82, 104, 104, 106, 110, 115, 131, 133, 141, 144, 167, 173, 181, 199, 199, 208, 222, 232, 234, 267, 270, 275, 280, 294, 295, 300, 320, 321, 322, 375, 394, 394, 404, 409, 491, 498, 539, 540, 551, 576, 597, 684, 769, 797, 835]}, "(0, ζ, 0)": {"ζ = 0": [0, 0, 0, 35, 83, 85, 88, 93, 97, 107, 112, 129, 150, 153, 178, 180, 183, 194, 196, 237, 238, 269, 278, 280, 281, 288, 292, 306, 314, 315, 322, 335, 390, 391, 410, 424, 437, 461, 527, 536, 538, 539, 540, 600, 678, 795, 804, 844], "ζ = 1/2*": [37, 47, 52, 83, 91, 96, 97, 107, 109, 115, 122, 129, 145, 148, 158, 187, 196, 198, 225, 232, 236, 244, 253, 277, 285, 288, 291, 297, 310, 315, 324, 331, 391, 392, 398, 409, 434, 451, 527, 538, 539, 539, 562, 599, 681, 786, 796, 840], "ζ = 1": [51, 56, 74, 82, 104, 104, 106, 110, 115, 131, 133, 141, 144, 167, 173, 181, 199, 199, 208, 222, 232, 234, 267, 270, 275, 280, 294, 295, 300, 320, 321, 322, 375, 394, 394, 404, 409, 491, 498, 539, 540, 551, 576, 597, 684, 769, 797, 835]}, "(0, 0, ζ)": {"ζ = 0": [0, 0, 0, 55, 83, 88, 93, 96, 97, 107, 112, 129, 150, 153, 178, 180, 183, 194, 196, 214, 237, 238, 269, 281, 282, 285, 306, 314, 315, 322, 335, 386, 390, 391, 410, 424, 427, 437, 508, 532, 536, 538, 539, 541, 795, 804, 809, 812], "ζ = 1/4*": [19, 30, 48, 51, 77, 87, 89, 97, 102, 104, 110, 135, 137, 148, 181, 184, 189, 194, 196, 211, 238, 241, 261, 264, 284, 292, 303, 316, 324, 332, 334, 381, 390, 391, 405, 412, 439, 441, 512, 533, 534, 537, 538, 538, 797, 802, 810, 812], "ζ = 1/2": [37, 37, 57, 57, 82, 82, 96, 96, 98, 98, 114, 114, 143, 143, 184, 184, 195, 195, 201, 201, 242, 242, 253, 253, 292, 292, 305, 305, 330, 330, 361, 361, 390, 390, 405, 405, 444, 444, 523, 523, 535, 535, 538, 538, 800, 800, 811, 811]}}, "density_of_states": {"bin_width_cm-1": 50, "percent_of_modes": [2, 6, 14, 11, 13, 10, 7, 8, 7, 5, 6, 3, 1, 1, 2, 4, 1], "percent_imaginary": "<0.1"}, "mean_frequency_cm-1": null, "zero_point_energy_meV_per_atom": null, "vibrational_entropy_J_per_K_mol_atoms": null, "isochoric_heat_capacity_J_per_K_mol_atoms": null}, "structure": {"cell": {"a": 3.462, "b": 11.939, "c": 11.866}, "sites": [["Sr", "4c", 0, 0.1016, 0.25], ["Y", "8f", 0, 0.3708, 0.0381], ["Ti", "4c", 0, 0.8324, 0.25], ["N", "4a", 0, 0, 0], ["N", "4c", 0, 0.4155, 0.25], ["N", "8f", 0, 0.2576, 0.6214]], "relaxed_in": "r²SCAN", "starting_structure": "a calculated one from the Alexandria database"}, "ground_state": {"method": "r²SCAN", "program": "our DFT code", "energy_above_hull_meV_per_atom": 83, "magnetic_order": "none"}, "notes_on_the_results": {"notes": ["There are imaginary modes at 1 of the 6 wavevectors that were calculated. The lowest calculated mode is 11i cm⁻¹ at q = (1/2, 1/2, 0). It has 89% of its kinetic energy on Sr and 11% on N, and moves the atoms mostly along c. Sr moves furthest. So the crystal would probably distort at 0 K, unless zero-point motion prevents it. Heat can make such a structure stable, which harmonic phonons can't show.", "The sums over the modes don't count as values, since they need every mode to be real. With every imaginary mode taken as a real one of the same size, the sums over the zone give a mean frequency of 321 cm⁻¹, a zero-point energy of 59.8 meV per atom, and at 298 K an entropy of 22.0 and a heat capacity of 19.9 J/(K·mol of atoms)."]}, "run_times": {"this_property": ["Our DFT code, r²SCAN single point (16 atoms, 96 k-points): 20 s on 4 vCPUs (Intel Xeon).", "Our DFT code, r²SCAN single point, 70 runs: from 8 s (16 atoms, 96 k-points) to 82 s (32 atoms, 48 k-points) on 16 vCPUs, summing to 26 min.", "Our DFT code, r²SCAN DFPT permittivity and Born charges with their ground state (16 atoms, 80 k-points, further k-points of its own for the field's response): 28 s on 16 vCPUs (AMD EPYC).", "phonopy, phonon spectrum and thermal properties from given force constants (16 atoms): 4 s on 4 vCPUs (AMD EPYC).", "phonopy, phonon density of states from given force constants (16 atoms): 3 s on 4 vCPUs (AMD EPYC).", "phonopy, phonon dispersion from given force constants (16 atoms): 2 s on 4 vCPUs (AMD EPYC).", "Together these used 7.2 vCPU-hours."]}}